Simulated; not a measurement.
{"formula": "La4Bi2PSe", "space_group": "P2/m", "property": "optical response and colour of a metal", "method": {"name": "r²SCAN+rVV10", "program": "dft", "known_error": "In our tests on 21 metals, its reflectance near 633 nm missed the measured one by 4 percentage points in the median, but by 19 to 28 in copper, TiN and AuAl₂, and in an earlier test by 38 in VN."}, "notes": ["The spectrum is that of independent particles, without local fields or spin–orbit coupling. The free electrons' damping isn't calculated, but taken as 0.1 eV. The transitions between bands are smeared by 0.1 eV, and their lifetimes, which would smooth peaks and dips, are left out.", "A reflectance is a flat surface's at normal incidence, and the colour is that of its mirror reflection in daylight. They and ε are means over polarisations. The film is free-standing and has that mean ε, and the sunlight is AM1.5G. The sphere is far smaller than the wavelength, and a value for a range is a mean over photon energy.", "r²SCAN+rVV10 misplaces the f levels of La, so the transitions from or to them are unreliable.", "The lowest plasmon is taken as the first energy at which ε₁ rises through zero with an ε₂ under 2, or under 5 if that zero is sharp. The strongest peak of energy loss can lie far higher."], "values": {"unscreened_plasma_energy_of_free_electrons_eV": 2.97, "least_unscreened_plasma_energy_over_polarisations_eV": 2.9, "polarisation_of_plasmon_and_onset": "none, as they are those of the mean ε", "lowest_plasmon_eV": 0.8, "interband_onset_eV": null, "width_of_clear_window_above_plasmon_eV": 0.05, "reflectance_percent": {"450 nm": 36, "550 nm": 34, "633 nm": 31, "650 nm": 31}, "permittivity_at_633_nm": {"ε1": 8.5, "ε2": 7.1}, "interband_ε2": {"0.5 eV": 1.1, "0.75 eV": 0.63, "1 eV": 2.0, "1.25 eV": 4.9, "1.5 eV": 7.5, "2 eV": 6.8, "3 eV": 9.9, "5 eV": 8.5}, "colour_CIELAB": {"L*": 65, "a*": -3, "b*": -3, "C*": 4}, "sunlight_absorbed_by_an_opaque_piece_percent": 65, "daylight_through_a_10_nm_film_percent": 44, "width_of_hyperbolic_range_eV": 0.0, "absorption_of_a_small_sphere_in_water_um2_per_um3": {"400 to 700 nm": 11, "700 to 1350 nm": 4.7}, "mean_interband_ε2_from_800_to_2500_nm": 3.1}, "structure": {"cell": {"a": 7.759, "b": 4.477, "c": 7.779, "beta": 109.26}, "sites": [["La", "2m", 0.2363, 0, 0.7284], ["La", "2n", 0.2487, 0.5, 0.2676], ["Bi", "1a", 0, 0, 0], ["Bi", "1e", 0.5, 0.5, 0], ["P", "1f", 0, 0.5, 0.5], ["Se", "1g", 0.5, 0, 0.5]], "relaxed_in": "r²SCAN+rVV10", "starting_structure": "a calculated one from the Alexandria database"}, "ground_state": {"method": "r²SCAN+rVV10", "program": "dft", "energy_above_hull_meV_per_atom": 51, "magnetic_order": "none"}, "notes_on_the_results": {"notes": ["The free electrons' plasma energy is 2.97 eV (3.0 along b, 3.0 perpendicular to the bc plane and 2.9 along c). With the transitions between bands, the lowest plasmon lies at 0.80 eV, where the mean ε₁ rises through zero and ε₂, with the free electrons' part, is 2.4. With such a loss a zero counts only if its width is under a fifth of its energy, and this one's width is 0.12 eV, which depends on the assumed damping.", "Up to 8 eV, the mean ε₂ of the transitions between bands has a local peak of 10 at 3.3 eV. It is already over 1 at 0.3 eV, the lowest energy that is looked at, so no onset is given. But it falls under 1 higher up. Counting only energies below 5 eV, it stays there longest from 0.52 eV, and that stretch ends at 0.86 eV. It stays under 1 from the plasmon up to 0.86 eV, which is a clear window of 0.05 eV, less than the transitions are smeared by.", "At 633 nm, by axis, ε is 7.4 + 5.5i along a, 7.6 + 5.4i along b and 10 + 10i perpendicular to the ab plane. Depending on the polarisation, the reflectance runs from 28 to 38%, a contrast of 10 points.", "Between 0.5 and 5 eV, a small sphere of it in water absorbs with its most prominent peak at 0.73 eV, where its cross-section for each volume is 28 μm² per μm³ and ε is −3.1 + 2.4i for the polarisation that absorbs most. By 5 eV that cross-section has risen further, to 48. The sphere's plasmon needs ε₁ near −3.5 and a small ε₂.", "From 5.88 eV to 5.96 eV, ε₁ is negative for one polarisation and positive for another. But to count as hyperbolic it has to be larger in size than ε₂ in both, and no such range is 0.05 eV wide. Within that stretch it comes nearest at 5.93 eV, where ε is −0.43 + 8.8i at 50° from c and 0.46 + 9.4i along b."]}, "run_times": {"this_property": ["r²SCAN+rVV10 single point with independent-particle optics (8 atoms, 240 k-points, 120-point k-mesh for the optics, 166 bands, k·p interpolation between the k-points): 47 s on 16 vCPUs (AMD EPYC)."]}}